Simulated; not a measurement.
{"formula": "InPaV2O8", "space_group": "I-4", "property": "refractive index and optical absorption", "method": {"name": "r²SCAN by independent particles, moved to HSE06's gap, without excitons, local fields, phonons or spin–orbit coupling", "program": "dft", "known_error": "We have no test on magnets, and in our tests on 54 other crystals with direct gaps over 1.2 eV, it missed the refractive index measured below the gap by 3% on average."}, "notes": ["HSE06 can hold up moments and open a false gap in a compound that is really a metal, as many with one d electron or a mixed valence are.", "The onsets share the error of HSE06's gap. In our tests on seven magnetic oxides of Ti or V, HSE06's gap was 0.9 to 2.2 eV wider than the measured one.", "The remaining notes are on the crystal's structure and ground state.", "Few compounds of Pa have been made, so a missing competing phase is likelier than usual.", "r²SCAN can choose the wrong magnetic order, or give one to a crystal that really has none."], "caution": "Some of these results are doubtful; see the notes after them.", "structure": {"cell": {"a": 5.03, "c": 10.928}, "sites": [["In", "2a", 0, 0, 0], ["Pa", "2c", 0, 0.5, 0.25], ["V", "2b", 0, 0, 0.5], ["V", "2d", 0, 0.5, 0.75], ["O", "8g", 0.1713, 0.2387, 0.83], ["O", "8g", 0.1746, 0.7408, 0.4185]], "relaxed_in": "r²SCAN", "starting_structure": "a calculated one from the Alexandria database"}, "values": {"refractive_index_at_long_wavelengths": 2.41, "electronic_permittivity": 5.79, "refractive_index_at_589_nm": 2.67, "refractive_index_at_589_nm_by_polarisation": {"across c": 2.69, "along c": 2.62}, "birefringence_at_long_wavelengths": 0.079, "birefringence_at_589_nm": 0.069, "abbe_number": null, "onset_of_direct_absorption_at_1_per_μm_eV": 2.4, "onset_above_band_gap_eV": 0.22, "onset_of_direct_absorption_at_10_per_μm_eV": 2.56, "direct_absorption_at_589_nm_per_μm": 0, "efficiency_of_an_ideal_solar_cell_0.5_μm_thick_by_direct_absorption_percent": 14.1}, "ground_state": {"method": "r²SCAN", "program": "dft", "energy_above_hull_meV_per_atom": 66, "magnetic_order": "ferromagnetic"}, "notes_on_the_results": {"notes": ["Every transition is moved up by 1.98 eV, which makes the least direct gap 2.26 eV, as in HSE06. The band gap in HSE06 is 2.18 eV, and without phonons nothing is absorbed between the two.", "The transition across r²SCAN's least direct gap, at Γ, is forbidden or nearly so: its Kane energy 2|p|²/m is under 0.01 eV. No transition at that point up to 3.0 eV higher has a mean Kane energy of 1 eV.", "The polarisations' onsets lie close together: their spread, from where one reaches 1 per μm to where all do, is 0.03 eV.", "Up to 9 eV, the mean ε₂, smoothed by 0.1 eV, has peaks of 4.8 at 2.8 eV, 3.5 at 3.5 eV, 0.90 at 4.4 eV and 5.7 at 6.4 eV.", "The mean index rises by 0.5777 from 656 to 486 nm, for an Abbe number of 2.9, which doesn't count, since the crystal absorbs at or near those wavelengths.", "Sunlight (AM1.5G) offers 11.0 mA/cm² above the band gap of 2.18 eV, of which a film 500 nm thick on a mirror, with no reflection at its front, absorbs 8.2 by direct transitions. With only the radiative loss of a perfect absorber with that gap, a film's efficiency would be 14.1%. That is as uncertain as the absorption near the edge.", "The shift exceeds the gap that it corrects, so the strength of the absorption near the edge is uncertain. Where that absorption is strong, the index is uncertain too, even at long wavelengths. In a magnet one shift for all transitions is crude, and those within an ion's own shell, which colour many such crystals, are missing. If p, d or f levels of Pa form a band edge, spin–orbit coupling mixes them, which can brighten a weak or forbidden transition, though not one that parity forbids. r²SCAN misplaces the f levels of Pa, so the transitions from or to them are unreliable.", "The remaining notes are on the crystal's structure and ground state.", "Without a U, the gap in r²SCAN of a compound with moments on an open d shell can be several times too narrow."]}, "run_times": {"this_property": ["HSE06 single point with band energies (12 atoms, 4×4×4 k-mesh, bands at 3 k-points, spin-polarised): 57 s on 16 vCPUs (AMD EPYC).", "r²SCAN single point with independent-particle optics, 2 runs (12 atoms, 432 k-points, spin-polarised): 51 s (1 k-point for the optics, 37 empty bands) and 1.7 min (55 empty bands, k·p interpolation between the k-points) on 16 vCPUs.", "Together these used 56 vCPU-minutes."]}}